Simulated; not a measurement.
{"property": "formation energy and charge levels of a defect in a 2D semiconductor or insulator", "host": "monolayer BiOCl (matlockite type)", "formula": "BiOCl", "defect": "an adatom of H", "symbol": "H_ad", "series": ["Adatoms on monolayer BiOCl, with what is put in changing", "Monolayers with H as an adatom, with the host changing"], "method": "Plane-wave PAW DFT in our DFT code, on a free-standing monolayer that repeats only in its plane, with no symmetry and no vibrations. r²SCAN+rVV10 made 94 rough relaxations in a cell of 54 sites at one k-point, from different sites, remade bonds, random moves and net spins, and from the lowest neutral shapes among 120 relaxations in the learned potential PET-MAD and in another. r²SCAN+rVV10 relaxed the lowest few at each charge in the main cell of 150 sites at Γ, and HSE06, which has no dispersion here, relaxed the lowest few of those, and each charge's shape at the next. r²SCAN+rVV10 also tried HSE06's lowest. rev-vdW-DF2 relaxed only r²SCAN+rVV10's lowest, or failing that HSE06's. Each of these three functionals has its own lattice, which is held. Forces were brought under 0.025 eV/Å. The charges from −2 to +2 were tried. The screened hybrid is a single point on HSE06's structure. It is r²SCAN with a share of exact exchange that follows the sheet's calculated screening, from 16% at short range to 100% at long range. Spin–orbit coupling is only in the values that name it, which are single points with any moment along the normal. Each listed charge's lowest state in the main cell was tested by our DFT code's search for lower electronic states. A charged cell is corrected to a lone defect by our own form of the dielectric-slab correction (after Komsa and others, Phys. Rev. X 4, 031044), with r²SCAN+rVV10's static polarisabilities and the far atoms' potentials.", "lab_check_and_known_error": "This kind missed its lab check for levels, sites and ionisation energies, and passed it for the type of doping. The levels were measured by tunnelling in Mo and W dichalcogenides on substrates, while these sheets are free, and are themselves uncertain by 0.1 to 0.35 eV. With spin–orbit shifts added, HSE06's one-electron levels missed 21 measured depths by 0.30 eV on average (14% of the gap, against a mark of 10%), mostly by being shallower, and ordered 87% of clearly different pairs rightly. Its charge transition levels missed 12 by 0.29 eV (15%), the screened hybrid's by 0.27 (14%), and both ordered only 55% rightly. HSE06 had the measured type of doping in 24 of 26 cases, and the site, shape or spin in 10 of 14, some of them measured on thicker crystals, and two hosts' ionisation energies missed by 3% on average. Before doubtful measurements were set aside those were 25 of 29, 10 of 15 and, for three hosts, 6%. No formation energy was checked against a measurement. In r²SCAN+rVV10, and mostly in Mo and W dichalcogenides, a cell about twice as large moved formation energies and levels by 0.02 eV on average (under 1% of the mean energy or gap), though a shallow carrier's can move by 0.2. In that functional VASP repeated 49 formation energies to 0.02 eV on average (0.7% of their mean size), and 99 levels to under 0.01 eV (0.3% of the gap). In 59 cases from across this kind, a search with three times the starts found an HSE06 state that was over 0.1 eV lower (4% of a typical gap) at 10 of 195 charges, by up to 0.85 eV, though at none in a Mo or W dichalcogenide.", "definitions": "A defect counts as named while its guests stay near their sites and no other atom leaves its own by most of a bond. Other defects of the same atoms, such as swaps, weren't searched in full. Charge transition levels are thermodynamic, between the lowest shapes and spins found at each charge, and include the weakly screened energy of charging a sheet in vacuum. Of the band gaps, only the screened hybrid's and G₀W₀'s have that energy too, so a level just beyond another method's edge (a negative depth) can be inside a free sheet's gap. The screened hybrid's depths can be a few tenths of an eV too large, as its gap is mostly wider than G₀W₀'s and lacks spin–orbit coupling. A substrate or a dielectric would narrow the gap, and make donors and acceptors shallower. A carrier spreads over the cell if its mean weight on the outer half of the atoms is over 60% of that on all. A charge that is only such a carrier isn't counted, and a method that doesn't hold a charge has no value for its levels. A defect that is positive at mid-gap acts as a donor, and one that is negative as an acceptor, while a neutral one may still be a deep trap. There two charges are given where a level lies within 0.1 eV, and a neutral defect's spread carrier counts as given up. The screening length is 2π times the in-plane polarisability. One-electron levels are Kohn–Sham eigenvalues above that method's valence band, aligned by the far atoms with no charge correction. They're among the ten bands on either side of the last filled one, less those that spread over the cell. Without spin or spin–orbit coupling each holds two electrons. HSE06's solid reservoirs have r²SCAN+rVV10's cells, which are scaled to its own minimum unless they hold layers, chains or molecules. In a limit that is rich in one of the host's elements, the monolayer sets the other's, and no further compound is considered. A method in which the monolayer is unstable against its elements has no such limits. Heights count from the bent sheet, and nearest atoms are in Å from the defect's middle, with z along the normal. Moments are Hirshfeld's. A small v is a vacancy.", "notes": ["In HSE06 and r²SCAN+rVV10 neutral H_ad is metastable, since the same atoms are lower as another defect, which is described at the end. No barrier between them was calculated, and no other neutral value is of that form.", "H_ad(0) is counted, in r²SCAN+rVV10 and the runs that start from it, with another shape. There: One H lies 1.31 Å beyond the sheet's outer plane of atoms, in line with a site of Bi along the normal, with 1 Bi at 2.70 Å. No covalent bond's length joins the H to the sheet.", "At the charge +2, r²SCAN+rVV10 didn't hold a further hole at the defect.", "At the charge +1 the atoms ended in HSE06 as another defect than when neutral, or didn't settle, so the levels and the stable charges leave it out.", "In the screened hybrid the charge -2 isn't listed as stable, since it's the lowest only at Fermi levels where the perfect sheet itself traps carriers, or within 0.05 eV of those."], "host_values": {"lattice_constants_Å": {"HSE06": [3.855], "r²SCAN+rVV10": [3.851], "rev-vdW-DF2": [3.877]}, "bonds_in_HSE06_Å": {"Bi–O": [2.3], "Bi–Cl": [3.06]}, "band_gap_eV": {"HSE06": 3.77, "screened hybrid": 4.93, "r²SCAN+rVV10": 3.2, "rev-vdW-DF2": 2.75, "r²SCAN+rVV10 with spin–orbit coupling": 2.85, "G₀W₀ from r²SCAN, on HSE06's structure": 4.82}, "valence_band_from_the_vacuum_eV": {"HSE06": -8.18, "screened hybrid": -8.81, "r²SCAN+rVV10": -7.71, "rev-vdW-DF2": -7.66, "r²SCAN+rVV10 with spin–orbit coupling": -7.74}, "static_screening_length_in_r²SCAN+rVV10_Å": 226.0, "carriers_trapped_by_the_perfect_sheet": {"about": "In the same cells and methods, the sheet with no defect was searched for a pair of holes or of electrons that traps itself, from joined atoms and broken bonds, and in HSE06 for a single carrier, from a few distortions. A positive depth means that they are lower trapped than in the band, and a negative one that the state is metastable. No barrier to trapping was calculated, and none of this was checked against a measurement.", "states": [{"carriers": "two electrons", "structure_in_HSE06": "Of the host's atoms, these have drawn together: Bi–Bi from 3.86 to 3.00 Å. Of the host's atoms, these have drawn apart: Bi–O from 2.30 to 2.90 Å and Bi–O from 2.30 to 2.91 Å.", "transition": "(0/-2)", "below_the_conduction_band_eV": {"HSE06": -0.48, "screened hybrid": 0.02, "r²SCAN+rVV10": -0.71}}, {"carriers": "a hole", "structure_in_HSE06": "No bond is made or broken. The largest moment is 0.16 μB, on Bi.", "transition": "(+1/0)", "above_the_valence_band_eV": {"HSE06": -0.05, "screened hybrid": 0.51}}, {"carriers": "two holes", "structure_in_HSE06": "One O lies 1.30 Å sideways from a site of O, with 1 O at 1.45 Å and 2 Bi at 2.29 Å. From it, that site's other neighbours are 3 O at 3.00 (×2) and 3.87 Å and 2 Bi at 3.45 Å.", "transition": "(+2/0)", "above_the_valence_band_eV": {"HSE06": 0.07, "screened hybrid": 0.5, "r²SCAN+rVV10": -0.53}}]}, "formation_energy_eV_per_formula_unit": {"HSE06": -3.67, "r²SCAN+rVV10": -4.31, "rev-vdW-DF2": -4.11}}, "formation_energy_when_neutral_eV": {"caution": "Some of these results are doubtful; see the notes after them.", "from H₂ gas": {"HSE06": 2.26, "r²SCAN+rVV10": 2.2, "rev-vdW-DF2": 2.31}, "notes_on_the_results": {"caution": ["At the charge 0, r²SCAN+rVV10 has another shape or spin than HSE06, and rev-vdW-DF2 starts from that. At the charge 0 the same atoms were 1.0 eV lower as another defect, in HSE06, which isn't counted."]}}, "energy_released_as_the_free_neutral_atom_joins_the_sheet_eV": {"HSE06": 0.01, "r²SCAN+rVV10": 0.13, "rev-vdW-DF2": 0.12}, "charge_with_the_Fermi_level_at_mid_gap": {}, "charges_stable_within_the_gap": {"HSE06": [0, -1], "screened hybrid": [0, -1]}, "charge_transition_levels": [{"transition": "(0/-1)", "caution": "Some of these results are doubtful; see the notes after them.", "from_the_vacuum_eV": {"HSE06": -6.35, "screened hybrid": -6.35, "r²SCAN+rVV10": -6.02, "rev-vdW-DF2": -6.19, "r²SCAN+rVV10 with spin–orbit coupling": -6.36}, "above_the_valence_band_eV": {"HSE06": 1.83, "screened hybrid": 2.45, "r²SCAN+rVV10": 1.69, "rev-vdW-DF2": 1.47, "r²SCAN+rVV10 with spin–orbit coupling": 1.38}, "below_the_conduction_band_eV": {"HSE06": 1.94, "screened hybrid": 2.48, "r²SCAN+rVV10": 1.5, "rev-vdW-DF2": 1.28, "r²SCAN+rVV10 with spin–orbit coupling": 1.47}, "notes_on_the_results": {"caution": ["At the charge 0, r²SCAN+rVV10 has another shape or spin than HSE06, and rev-vdW-DF2 starts from that. At the charge 0 the same atoms were 1.0 eV lower as another defect, in HSE06, which isn't counted."]}}, {"transition": "(-1/-2)", "caution": "Some of these results are doubtful; see the notes after them.", "from_the_vacuum_eV": {"HSE06": -3.92, "screened hybrid": -3.94, "r²SCAN+rVV10": -3.82, "r²SCAN+rVV10 with spin–orbit coupling": -4.14}, "above_the_valence_band_eV": {"HSE06": 4.26, "screened hybrid": 4.87, "r²SCAN+rVV10": 3.89, "r²SCAN+rVV10 with spin–orbit coupling": 3.59}, "below_the_conduction_band_eV": {"HSE06": -0.49, "screened hybrid": 0.06, "r²SCAN+rVV10": -0.7, "r²SCAN+rVV10 with spin–orbit coupling": -0.75}, "notes_on_the_results": {"caution": ["In HSE06 and the screened hybrid the perfect sheet's own level for trapped electrons is deeper than this one or within 0.2 eV of it, so in this step the defect holds them little better, if at all. At the charge -2 the carrier is lower when spread over the cell in HSE06 and r²SCAN+rVV10, where a higher state that holds it is counted."]}}], "agreement_of_the_methods": "HSE06, r²SCAN+rVV10 and rev-vdW-DF2 agree on the sign of the formation energy from the elements, and span 0.11 eV, or 5% of the largest. From the vacuum, the 4 functionals' (0/-1) levels span 0.33 eV, or 9% of HSE06's gap. From the vacuum, the 3 functionals' (-1/-2) levels span 0.12 eV, or 3% of HSE06's gap.", "states": [{"charge": 0, "method": "HSE06", "net_spin_μB": 1, "structure": "One H lies 2.54 Å beyond the sheet's outer plane of atoms, in line with a site of Bi along the normal, with 1 Bi at 3.94 Å. No covalent bond's length joins the H to the sheet.", "largest_moments_μB": ["H 0.96"], "Bader_charges_e": ["H +0.01"], "one_electron_levels_in_the_gap_eV": {"HSE06": [], "r²SCAN+rVV10 with spin–orbit coupling": []}, "nearest_atoms": ["H 0.00 0.00 5.20", "Cl -1.93 1.93 2.66", "Cl 1.93 1.93 2.66", "Cl -1.93 -1.93 2.66", "Cl 1.93 -1.93 2.66", "Bi 0.00 0.00 1.26"], "next_states_found": [{"higher_by_eV": {"HSE06": 1.55}, "net_spin_μB": 1, "structure": "One Bi lies 1.28 Å outwards from a site of Bi, with 1 H at 1.80 Å and 4 Cl at 2.75 (×3) and 2.76 Å. From it, that site's other neighbours are 4 O at 3.29 (×2) and 3.32 (×2) Å. One H lies 1.68 Å beyond the sheet's outer plane of atoms, in line with a site of Bi along the normal, with 1 Bi at 1.80 Å."}]}, {"charge": -1, "method": "HSE06", "net_spin_μB": 0, "structure": "One H lies 1.59 Å beyond the sheet's outer plane of atoms, in line with a site of Bi along the normal, with 1 Bi at 1.81 Å. Of the host's atoms, these have drawn apart: Bi–O from 2.30 to 3.27 Å (×2) and Bi–O from 2.30 to 3.28 Å (×2).", "Bader_charges_e": ["H -0.30"], "one_electron_levels_in_the_gap_eV": {"HSE06": [], "r²SCAN+rVV10 with spin–orbit coupling": []}, "charge_correction_eV": 0.53, "nearest_atoms": ["H 0.00 0.00 4.34", "Bi 0.00 0.00 2.53", "Cl -1.93 1.93 2.85", "Cl 1.93 1.93 2.85", "Cl 1.94 -1.94 2.85", "Cl -1.94 -1.94 2.85"]}, {"charge": -2, "method": "HSE06", "net_spin_μB": 1, "structure": "One Bi lies 1.49 Å outwards from a site of Bi, with 1 H at 1.81 Å and 2 Cl at 2.79 Å. From it, that site's other neighbours are 2 Cl at 3.23 Å and 4 O at 3.50 Å. One H lies 1.91 Å beyond the sheet's outer plane of atoms, in line with a site of Bi along the normal, with 1 Bi at 1.81 Å.", "largest_moments_μB": ["Bi 0.68", "Cl 0.08", "Cl 0.08"], "Bader_charges_e": ["Bi +1.05", "H -0.33"], "one_electron_levels_in_the_gap_eV": {"HSE06": ["2.86: up, filled, 58% on Bi, 28% on Cl, 8% on H, 6% on O", "0.10: down, filled, 34% on Cl, 27% on Bi, 20% on H, 19% on O"], "r²SCAN+rVV10 with spin–orbit coupling": ["0.05 (×2): filled", "2.54: filled"]}, "charge_correction_eV": 2.24, "nearest_atoms": ["Bi 0.00 0.00 2.82", "H 0.00 0.00 4.63", "O 2.08 -0.02 0.00", "O 0.02 -2.08 0.00", "O -2.08 0.01 0.00", "O -0.02 2.08 0.00", "Cl 1.97 1.97 2.91", "Cl -1.97 -1.98 2.91", "Cl -2.28 2.28 2.91", "Cl 2.28 -2.29 2.91", "Bi 1.87 1.87 -1.12", "Bi -1.87 -1.87 -1.12", "Bi 1.88 -1.88 -1.14", "Bi -1.88 1.88 -1.14", "Bi 3.84 -0.03 1.28", "Bi -3.84 0.02 1.28", "Bi -0.03 3.84 1.28", "Bi 0.03 -3.84 1.28", "Cl 0.00 0.00 -2.60", "O 3.88 1.95 0.09", "O 1.96 3.87 0.09", "O -3.87 -1.96 0.09", "O -1.96 -3.88 0.09", "O 1.98 -3.90 0.08", "O 3.90 -1.98 0.08", "O -3.90 1.98 0.08", "O -1.98 3.90 0.08"]}], "lowest_neutral_shapes_of_the_search": [{"method": "r²SCAN+rVV10, roughly, in the small cell", "above_the_lowest_eV": 0.0, "net_spin_μB": 1, "structure": "One H lies 1.32 Å beyond the sheet's outer plane of atoms, in line with a site of Bi along the normal, with 1 Bi at 2.70 Å. No covalent bond's length joins the H to the sheet."}, {"method": "r²SCAN+rVV10, roughly, in the small cell", "above_the_lowest_eV": 0.12, "net_spin_μB": 1, "structure": "One H lies 2.65 Å from the sheet's middle plane, leaning from its nearest atom, with 1 Cl at 1.45 Å. Of the host's atoms, these have drawn apart: Bi–Cl from 3.06 to 3.56 Å, Bi–Cl from 3.06 to 3.59 Å and Bi–Cl from 3.06 to 3.72 Å."}, {"method": "r²SCAN+rVV10, roughly, in the small cell", "above_the_lowest_eV": 0.18, "net_spin_μB": 1, "structure": "One H lies 0.22 Å beyond the sheet's outer plane of atoms, leaning from its nearest atom, with 1 Bi at 2.11 Å. Of the host's atoms, these have drawn apart: Bi–Cl from 3.06 to 3.53 Å."}], "the_same_neutral_atoms_as_another_defect": {"lower_by_eV": {"HSE06": 1.04, "r²SCAN+rVV10": 0.57}, "method": "HSE06", "net_spin_μB": 1, "structure": "One Bi lies 1.90 Å outwards from a site of Bi, with 4 Cl at 2.73 Å. From it, that site's other neighbours are 4 O at 3.76, 3.82 and 3.87 (×2) Å. One H lies 0.88 Å inwards and 1.05 Å sideways from a site of Bi, with 1 O at 0.97 Å."}, "run_times": ["r²SCAN+rVV10 single point in our DFT code (54 atoms): 20 s on 4 vCPUs (AMD EPYC).", "r²SCAN+rVV10 rough relaxations of the search, up to eight in turn, in our DFT code, 17 runs (55 atoms): 236 to 5,987 s each on 4 vCPUs (AMD EPYC, Intel Xeon).", "relaxations with a learned potential, and not DFT (55 atoms): 19 s on one shared H100.", "relaxations with the learned potential PET-MAD, and not DFT (55 atoms): 204 s on 16 vCPUs (Intel Xeon).", "r²SCAN+rVV10 single point in our DFT code, 6 runs (150 to 151 atoms): 66 to 355 s each on 16 vCPUs (AMD EPYC, AMD EPYC 9755, Intel Xeon).", "r²SCAN+rVV10 relaxation in our DFT code, 13 runs (151 atoms): 197 to 2,928 s each on 16 vCPUs (AMD EPYC, Intel Xeon).", "HSE06 single point in our DFT code (150 atoms): 15 s on one H200.", "HSE06 relaxation in our DFT code, 16 runs (151 atoms): 17 to 56 s each on one H100.", "r²SCAN+rVV10 search for a lower electronic state in our DFT code, 5 runs (151 atoms): 260 to 903 s each on 16 vCPUs (AMD EPYC, Intel Xeon).", "HSE06 search for a lower electronic state in our DFT code, 5 runs (151 atoms): 45 to 65 s each on one H100.", "screened hybrid single point in our DFT code (150 atoms): 45 s on one H200.", "screened hybrid single point with a search for a lower electronic state in our DFT code, 4 runs (151 atoms): 56 to 147 s each on one H100.", "rev-vdW-DF2 single point in our DFT code (150 atoms): 45 s on 16 vCPUs (AMD EPYC).", "rev-vdW-DF2 relaxation with a search for a lower electronic state in our DFT code, 4 runs (151 atoms): 116 to 561 s each on 16 vCPUs (AMD EPYC, Intel Xeon).", "r²SCAN+rVV10 spin–orbit single point in our DFT code (150 atoms): 15 s on one H200.", "r²SCAN+rVV10 spin–orbit single point with a search for a lower electronic state in our DFT code, 4 runs (151 atoms): 16 to 48 s each on one H100."]}